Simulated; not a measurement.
{"step": "IrH(CO)2* → IrH(CO)* + CO*", "face": "Ir(111)", "about": "Part of a network of reactions for the thermal atomic layer deposition of Ir on itself. The slab was cut from the crystal at rev-vdW-DF2's lattice (a = 3.859 Å), and is 11.1 Å thick, with its lowest 67% of atoms held. In rev-vdW-DF2's tests of this slab with Cl, CO and an adatom, a finer k-mesh than the energies' moved an energy of adsorption by up to 0.02 eV (1.0%), a wider cell (where the site was the same) by 0.05 eV (2.3%), and more held layers by 0.06 eV (2.9%), where the percentages are of those energies' mean size.", "method": "Plane-wave PAW DFT in our DFT code. rev-vdW-DF2 made the structures and vibrations, from starts that learned potentials proposed, and r²SCAN+rVV10, optB88-vdW and RPBE are single points on those structures. optB88-vdW is close kin to rev-vdW-DF2, so their agreement shows little, and RPBE has no dispersion, so it binds large fragments too weakly. A star marks what is adsorbed. Each fragment is alone in its cell on a clean face, where a film that grows is crowded and rough. Energies are electronic, with no zero-point energy unless they say so. The slab is Ir96, with its lowest 64 atoms held, in a cell of 1.03 nm² by 30 Å, with a dipole correction. Its k-mesh is 2×2 shifted for structures and 3×3 shifted for energies, which are extrapolated from a Gaussian smearing of 0.2 eV. Each energy had a search for lower electronic states. rev-vdW-DF2's also tested for a magnet, and the other methods have spin only where it found one. Wavenumbers are with the slab held still, so by the reduced mass the stretch of a bond to one of its atoms is too low, by up to about half where that atom is much the lighter. Reactants and products are each at their lowest found, and apart, from runs that aren't among those timed here. Atoms count as bonded within 1.22 times the sum of their covalent radii plus 0.1 Å, and hollows of different stacking aren't told apart.", "search": "The learned potential PET-MAD began 18 scans and 40 guesses with the bonds half made, and refined the lowest, which it also tried at 24 other places. Another learned potential climbed from 32 copies of the lowest tops. DFT tried 3 of the lowest paths, and a lower one may exist. Moves between sites and conformers are taken to be faster than the step. One calculator jumped between all these structures, which is the likely cause of any warning on its trajectory's energy.", "known_errors": ["Against 15 barriers of small molecules on Ru, Rh, Ir and NiAl, derived from measurements (three are those of functionals that match molecular beams, one of them RPBE), the mean absolute error was 0.41 eV (46% of the mean size) in rev-vdW-DF2, 0.50 (55%) in r²SCAN+rVV10, 0.35 (39%) in optB88-vdW and 0.16 (18%) in RPBE. On average rev-vdW-DF2 put the 7 from the gas 0.56 eV (77%) too low, the 5 splittings on the surface 0.29 eV (31%) too low and the 3 recombinations 0.28 eV (22%) too high. In rev-vdW-DF2, 29 differences between them of over 0.2 eV (0.87 on average) were 58% off, and 86% had the right sign. So rev-vdW-DF2 missed our pass mark (0.2 eV and 25%, with differences under 50% off and 85% right in sign). RPBE met it. Trends between faces are barely tested. No measured case had a halogen, a precursor or a large ligand, or was on Mo or a silicide.", "In all 26 whole reactions that were checked against tabulated enthalpies (of metal halides, carbonyls and RuO₄), all four methods put the way from the gaseous precursor to the film too far uphill, by a mean 1.6 to 1.9 eV a molecule (47% to 57% of the mean size). Their spread doesn't show this error, and how it's shared among the steps is unknown.", "A random 162 steps were searched again on PET-MAD alone, about three times as hard and from another seed. In rev-vdW-DF2 its top was over 0.1 eV lower (about 14% of a typical barrier) in 24, and that much higher in 11. Only 10 of the lower ones were converged saddles that lead to the products, and those were at most 0.5 eV lower.", "As a test of the program alone, VASP made r²SCAN+rVV10 single points on the same structures for 1099 steps of smaller fragments without spin. Its barriers differed from our DFT code's by a mean 0.004 eV (0.6% of their mean size), and by at most 0.03."], "outcome": "The top is a saddle that was converged on DFT's forces, with a negative curvature along its mode. DFT relaxations from its two sides gave the structures before and after it. Those could stop at 0.05 eV/Å, so either may be a shelf and no true minimum.", "top_above_the_reactants_eV": {"rev-vdW-DF2": 0.25, "r²SCAN+rVV10": 0.22, "optB88-vdW": 0.24, "RPBE": 0.33, "range": "0.11 eV, 42% of their mean size (0.03 eV without RPBE)"}, "reaction_energy_eV": {"rev-vdW-DF2": -0.14, "r²SCAN+rVV10": -0.22, "optB88-vdW": -0.14, "RPBE": -0.06, "range": "0.16 eV, 114% of their mean size (0.08 eV without RPBE)", "signs": "agree"}, "rates": {"about": "By transition-state theory, at kT/h over the highest in free energy of the top and the two sides, with no tunnelling, diffusion or count of equivalent paths. Where two fragments meet, a constant is per site, and is to be multiplied by both coverages. The adsorbate's atoms vibrate harmonically on a rigid slab, with imaginary modes and those under 50 cm⁻¹ raised to that, which understates the entropy of what is loosely bound.", "°C": [200, 300, 400], "forward": {"rev-vdW-DF2_zero_point_change_to_the_top_eV": -0.02, "rev-vdW-DF2_prefactor_over_the_top_at_300_°C_per_s": "2.6e+12", "log10_rate_constant_per_s": {"rev-vdW-DF2": [9.9, 10.4, 10.7], "r²SCAN+rVV10": [10.2, 10.6, 10.9], "optB88-vdW": [10.0, 10.5, 10.8], "RPBE": [9.0, 9.6, 10.1], "range": [1.2, 1.0, 0.8], "range_without_RPBE": [0.3, 0.2, 0.2]}}, "backward": {"rev-vdW-DF2_zero_point_change_to_the_top_eV": -0.01, "rev-vdW-DF2_prefactor_over_the_top_at_300_°C_per_s": "3.0e+12", "log10_rate_constant_per_s": {"rev-vdW-DF2": [8.5, 9.2, 9.7], "r²SCAN+rVV10": [7.9, 8.7, 9.3], "optB88-vdW": [8.6, 9.3, 9.8], "RPBE": [8.4, 9.1, 9.6], "range": [0.7, 0.6, 0.5], "range_without_RPBE": [0.7, 0.6, 0.5]}}}, "in_rev-vdW-DF2": {"apart": {"IrH(CO)2*": "Ir to 3 Ir; H to 1 Ir", "IrH(CO)*": "Ir to 3 Ir; H to 1 Ir", "CO*": "C to 1 Ir"}, "along_the_path": {"before": {"eV_against_the_top_on_the_structures_mesh": -0.08, "parting_Ir1–C2_Å": 2.1, "bonded": "Ir to 3 Ir; C to 1 Ir"}, "top": {"eV_against_the_top_on_the_structures_mesh": 0.0, "parting_Ir1–C2_Å": 2.51, "bonded": "Ir to 3 Ir; C to 1 Ir"}, "after": {"eV_against_the_top_on_the_structures_mesh": -0.11, "parting_Ir1–C2_Å": 3.21, "bonded": "Ir to 3 Ir; C to 1 Ir"}}, "at_the_top": {"bonds_to_the_slab_Å": {"Ir1–Ir(s)": [2.49, 2.62, 2.94], "C2–Ir(s)": [1.88]}, "own_bonds_Å": {"C2–O3": 1.17, "Ir1–C4": 1.86, "C4–O5": 1.16, "Ir1–H6": 1.59}, "bader_charge_e": -0.1, "bader_charges_e": {"Ir1": 0.28, "C2": 0.89, "O3": -1.08, "C4": 0.96, "O5": -1.09, "H6": -0.06}, "work_function_eV": {"clean": 5.75, "with_it": 5.85}, "d_band_centre_of_the_bonded_atoms_when_clean_eV": -2.13, "largest_move_of_a_slab_atom_Å": 0.3, "wavenumbers_cm-1": "73i 45 47 51 85 99 136 288 400 405 444 449 479 499 677 1914 2002 2121", "structure_Å": "Ir1 0.00 0.00 2.10; C2 -0.27 2.49 2.17; O3 -0.41 2.96 3.23; C4 1.25 0.10 3.48; O5 2.07 0.14 4.29; H6 -0.28 -1.49 2.59; Ir(s) 1.32 -0.08 0.00; Ir(s) -0.14 2.32 0.30; Ir(s) -1.60 -0.07 0.02"}}, "run_times": ["a search for a fragment's poses with the learned potential PET-MAD (102 atoms): 899 s on 16 vCPUs (AMD EPYC).", "a search for a step's saddles with the learned potential PET-MAD (102 atoms): 1,610 s on 16 vCPUs (AMD EPYC).", "rev-vdW-DF2 search for a saddle and its ends in our DFT code, with the learned potential PET-MAD choosing the steps, 2 runs (102 atoms): 1,031 to 1,625 s each on 16 vCPUs (AMD EPYC).", "rev-vdW-DF2 relaxation of a slab in our DFT code (96 atoms): 58 s on 16 vCPUs (AMD EPYC).", "rev-vdW-DF2 single point on a slab in our DFT code, with a search for lower electronic states, 3 runs (96 to 102 atoms): 37 to 852 s each on 16 vCPUs (AMD EPYC).", "r²SCAN+rVV10 single point on a slab in our DFT code, with a search for lower electronic states, 2 runs (96 to 102 atoms): 276 to 431 s each on 16 vCPUs (AMD EPYC).", "optB88-vdW single point on a slab in our DFT code, with a search for lower electronic states, 2 runs (96 to 102 atoms): 70 to 125 s each on 16 vCPUs (AMD EPYC).", "RPBE single point on a slab in our DFT code, with a search for lower electronic states, 2 runs (96 to 102 atoms): 52 to 88 s each on 16 vCPUs (AMD EPYC).", "searches for saddles and their ends with a learned potential, and not DFT (102 atoms): 26 s on one shared H100.", "rev-vdW-DF2 force constants of an adsorbate by finite differences in our DFT code (102 atoms): 1,430 s on 16 vCPUs (AMD EPYC)."]}